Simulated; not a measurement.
{"formula": "HfO2", "space_group": "P4_2/mnm", "property": "Bader charges", "method": {"name": "r²SCAN, with Bader's analysis of the density", "program": "our DFT code", "known_error": "In our tests on over 100 crystals, our DFT code's and VASP's mean charges of an element differed by 0.01 e in the median, and by about 0.3 e at most, in perchlorates, where our DFT code's match a calculation with all the electrons."}, "notes": ["A Bader charge is not an oxidation state: in a salt it's usually smaller, and in an alloy it also counts how the atoms share the space.", "Our own script averages the atoms' charges, and gives any maximum of the density on a bond between two like atoms of a non-metal or metalloid to those atoms.", "The values leave out spin–orbit coupling.", "The remaining notes are on the crystal's structure and ground state.", "The gap in r²SCAN is typically 20 to 30% too narrow, by our tests."], "structure": {"cell": {"a": 4.838, "c": 3.22}, "sites": [["Hf", "2a", 0, 0, 0], ["O", "4f", 0.3051, 0.3051, 0]], "relaxed_in": "r²SCAN", "starting_structure": "a calculated one from the Materials Project"}, "values": {"mean_charges_e": {"Hf": 2.75, "O": -1.38}, "mean_basin_volumes_Å3": {"Hf": 10.0, "O": 13.8}}, "ground_state": {"method": "r²SCAN", "program": "our DFT code", "energy_above_hull_meV_per_atom": 41, "magnetic_order": "none"}, "notes_on_the_results": {"notes": ["The remaining notes are on the crystal's structure and ground state.", "The crystal lies 41 meV per atom above another structure of this formula, a measured one (COD 1528988) in space group P2_1/c."]}, "run_times": {"this_property": ["Our DFT code, r²SCAN single point with Bader charges (6 atoms, 504 k-points): 7 s on 4 vCPUs (AMD EPYC)."]}}